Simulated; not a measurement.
{"formula": "Sr3Fe2O4Cl2", "space_group": "I4/mmm", "property": "lattice thermal conductivity", "of": {"temperature_K": 300}, "method": {"name": "the phonons' Boltzmann equation with three-phonon, four-phonon and isotope scattering but none by spins, and wave-like tunnelling between branches, on forces from r²SCAN+U", "program": "The DFT code, phono3py 4.13 and FourPhonon 1.3, with our own scripts for the force constants", "known_error": "In our test of r²SCAN near 300 K on 44 crystals that are bonded in three dimensions, it lay typically 13% above single crystals' measured values and 50% above polycrystals', and one in ten was off by a factor of 2. None of those was a metal or a magnet, or held hydrogen."}, "notes": ["The crystal is taken as perfectly ordered, and any mixing of its elements on one kind of site, as in a solid solution, would usually lower the conductivity, and greatly if their masses differ widely.", "The conductivity is a mean over directions, for the perfect lattice as it is at 0 K, whether or not that survives to this temperature.", "The force constants were fitted to the forces in 42 randomly displaced supercells, with Born charges found by perturbation theory with PBEsol+U, on the crystal as relaxed in that, with a U of 3.5 eV on Fe.", "The strongest bonds set the cubic forces' share, which says little of a loosely held atom.", "The carriers' medians are weighted by the heat that each mode carries, and that of the free path needn't be the product of the other two. These medians follow whichever modes still carry the heat, so more scattering can raise them.", "The carriers' speed along a direction is only its part that way, and the figures that name no direction are of the mean.", "Branches are counted from the lowest at each wavevector.", "The phonons' mesh has 726 wavevectors, and a listed mode's share of the heat is that of all its equivalent wavevectors together. The modes nearest Γ also stand for the longer waves that the mesh misses, so their shares, and those of the lowest frequencies, depend on the mesh.", "Tunnelling between branches is in the conductivity, and is left out of the shares of the heat and of the medians.", "An element's sites are numbered in the order in which the structure lists them.", "The heat capacity and the diffusivity too are the vibrations' alone.", "Wavevectors q are in the reciprocal axes of the conventional cell.", "The remaining notes are on the crystal's structure and ground state.", "In our tests on oxides, the gap in r²SCAN with a U missed measured ones by 0.5 eV on average, and was about as often too wide as too narrow.", "r²SCAN+U can choose the wrong magnetic order, or give one to a crystal that really has none."], "caution": "The crystal's structure or ground state is in some doubt; see the notes after the results.", "structure": {"cell": {"a": 4.023, "c": 22.652}, "sites": [["Sr", "2a", 0, 0, 0], ["Sr", "4e", 0, 0, 0.1516], ["Fe", "4e", 0, 0, 0.4265], ["O", "8g", 0, 0.5, 0.0774], ["Cl", "4e", 0, 0, 0.2955]], "relaxed_in": "r²SCAN+U (U = 2.5 eV on Fe)", "starting_structure": "a calculated one from the Materials Project"}, "values": {"conductivity_W_per_m_K": 3.4, "conductivity_by_axis_W_per_m_K": {"a": 4.5, "b": 4.5, "c": 1.2}, "isotopically_pure_conductivity_W_per_m_K": 3.4, "conductivity_in_100_nm_grains_W_per_m_K": 2.9, "conductivity_by_axis_within_one_100_nm_grain_W_per_m_K": {"a": 3.9, "b": 3.9, "c": 0.94}, "frequency_below_which_heat_is_carried_in_100_nm_grains_cm-1": {"50%": 101, "90%": 316}, "percent_of_heat_by_the_lowest_three_branches_in_100_nm_grains": 43, "lattice_thermal_diffusivity_mm2_per_s": 1.6, "isochoric_heat_capacity_MJ_per_m3_K": 2.2, "heat_carriers": {"median_free_path_nm": 6.7, "median_speed_km_per_s": 2.7, "median_lifetime_ps": 3.1, "percent_of_heat_capacity_that_carries_half_the_heat": 3.3}, "heat_carriers_along_the_best_direction": {"median_speed_km_per_s": 2.4, "median_lifetime_ps": 3.0, "percent_of_heat_capacity_that_carries_half_the_heat": 2.2}, "heat_carriers_along_the_worst_direction": {"median_speed_km_per_s": 1.5, "median_lifetime_ps": 8.1, "percent_of_heat_capacity_that_carries_half_the_heat": 0.31}, "frequency_below_which_heat_is_carried_cm-1": {"50%": 86, "90%": 292}, "percent_of_heat_by_frequency_cm-1": {"0 to 50": 28, "50 to 100": 29, "100 to 150": 13, "150 to 200": 9, "200 to 250": 7, "250 to 300": 5, "300 to 350": 2, "350 to 400": 2, "400 to 450": 2, "over 450": 3}, "percent_of_heat_by_branch": {"1": 11, "2": 23, "3": 17, "4": 5, "5": 4, "6": 2, "7 to 33": 39}, "modes_that_carry_the_most_heat": [{"branch": 3, "at": "q = (1/11, 0, 1/3)", "equivalent_wavevectors": 8, "frequency_cm-1": 49, "speed_km_per_s": 5.4, "lifetime_ps": 10, "percent_of_heat": 4.0}, {"branch": 2, "at": "q = (1/11, 0, 1/3)", "equivalent_wavevectors": 8, "frequency_cm-1": 34, "speed_km_per_s": 3.9, "lifetime_ps": 18, "percent_of_heat": 3.6}, {"branch": 2, "at": "q = (1/11, 0, 0)", "equivalent_wavevectors": 4, "frequency_cm-1": 32, "speed_km_per_s": 4.1, "lifetime_ps": 25, "percent_of_heat": 3.5}, {"branch": 3, "at": "q = (1/11, 0, 0)", "equivalent_wavevectors": 4, "frequency_cm-1": 45, "speed_km_per_s": 5.6, "lifetime_ps": 11, "percent_of_heat": 3.1}, {"branch": 3, "at": "q = (1/11, 0, 2/3)", "equivalent_wavevectors": 8, "frequency_cm-1": 55, "speed_km_per_s": 4.3, "lifetime_ps": 7.5, "percent_of_heat": 1.4}, {"branch": 2, "at": "q = (1/11, 0, 2/3)", "equivalent_wavevectors": 8, "frequency_cm-1": 41, "speed_km_per_s": 3.5, "lifetime_ps": 11, "percent_of_heat": 1.4}, {"branch": 2, "at": "q = (2/11, 1/11, 1/3)", "equivalent_wavevectors": 16, "frequency_cm-1": 56, "speed_km_per_s": 3.5, "lifetime_ps": 5.8, "percent_of_heat": 1.3}, {"branch": 1, "at": "q = (1/11, 0, 1/3)", "equivalent_wavevectors": 8, "frequency_cm-1": 24, "speed_km_per_s": 2.5, "lifetime_ps": 16, "percent_of_heat": 1.3}], "heat_capacity_weighted_anharmonic_linewidth_percent_of_frequency": 3.0, "cubic_forces_at_classical_thermal_displacements_percent_of_harmonic": 17, "four_phonon_percent_of_heat_carrying_phonons_scattering": 9, "tunnelling_percent_of_conductivity": 9}, "ground_state": {"method": "r²SCAN+U", "program": "dft", "energy_above_hull_meV_per_atom": 41, "magnetic_order": "antiferromagnetic"}, "notes_on_the_results": {"notes": ["The forces are those of the antiferromagnetic state that was calculated, at 0 K. Its spins or orbitals then have less symmetry than the crystal, so the fit averages the force constants over their domains, and misses the harmonic forces by 1.0%. Heat that the spins carry is left out, and so is their scattering of phonons. That scattering would lower the lattice's part, above all where the spins are disordered. In our test at 300 K, MnF₂, MnO and MnTe, and NiO and Fe₂O₃ with a U, came out at 0.7 to 1.4 times their measured conductivities, but Cr₂O₃ at 3.4 times.", "The conductivity would be 10% higher without four-phonon scattering, and unchanged in the relaxation-time approximation.", "Our own correction for the longest sound waves, which phono3py's mesh samples poorly, gives 9% of the conductivity.", "The grains' walls are taken to scatter every phonon. The conductivity in grains includes 0.32 W/(m K) of tunnelling, which was calculated again with the walls' scattering added to the modes' widths. The values by axis within one grain include tunnelling.", "Tunnelling isn't calculated again for the mean values without four-phonon scattering and with one isotope of each element, but is held at 0.32 W/(m K).", "By the fitted force constants, the lowest optical mode at Γ is 69 cm⁻¹, moving the atoms mostly perpendicular to c, with 66% of its kinetic energy on Sr (66% on Sr2) and 16% on Fe; and the lowest mode of the waves that double the cell, at the zone-boundary point q = (0, 0, 1), is 32 cm⁻¹, moving the atoms mostly perpendicular to c, with 55% of its kinetic energy on Sr (29% on Sr2 and 26% on Sr1), 27% on Fe and 15% on O. Under 40 cm⁻¹ the fit can be off by tens of cm⁻¹, and can hide a weak instability. A mode can be low because its atoms are heavy, so these shares needn't show which atom is held most loosely.", "A separate calculation of its harmonic spectrum, by frozen waves, found no imaginary mode at its own wavevectors.", "The remaining notes are on the crystal's structure and ground state.", "The lowest calculated mixture of competing phases rests on the fitted energy of Fe, with which that metal's compounds are usually off by 0.1 eV for each of its atoms, and seldom by over 0.3. Alloys and other metal-rich compounds of Fe are left out in r²SCAN+U, and one of them might lower the mixture."]}, "run_times": {"this_property": ["Drawing of randomly displaced supercells: 1 s on 4 vCPUs (AMD EPYC).", "r²SCAN+U single point, 46 runs (spin-polarised): from 18 s (66 atoms, 2 k-points) to 1.8 min (66 atoms, 12 k-points) on 16 vCPUs, summing to 35 min.", "PBEsol+U single point, 5 runs (22 atoms, spin-polarised): from 9 s (20 k-points, light settings) to 26 s (100 k-points) on 4 vCPUs (AMD EPYC), summing to 82 s.", "PBEsol+U search for the lowest filling of the orbitals, 2 runs (22 atoms, 9 k-points, spin-polarised, light settings): 7 to 30 s each on 4 vCPUs (AMD EPYC).", "PBEsol+U relaxation (22 atoms, 36 k-points, spin-polarised, 6 steps): 16 s on 16 vCPUs (AMD EPYC).", "PBEsol+U single point with band energies, 3 runs (22 atoms, 100 k-points, spin-polarised): from 14 s (bands at 7 k-points) to 26 s (bands at 42 k-points) on 16 vCPUs (AMD EPYC), summing to 62 s.", "PBEsol+U DFPT permittivity and Born charges with their ground state (22 atoms, 48 k-points, further k-points of its own for the field's response, spin-polarised): 61 s on 16 vCPUs (AMD EPYC).", "phono3py and FourPhonon, phonon Boltzmann transport with three-phonon scattering and randomly sampled four-phonon processes, after a fit of force constants to given forces (11 atoms, 726 three-phonon q-points): 2.9 min on 16 vCPUs (AMD EPYC).", "Together these used 11 vCPU-hours."]}}